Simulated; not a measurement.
{"formula": "CoPt", "space_group": "Cmcm", "property": "magnetocrystalline anisotropy and orbital moments", "method": {"name": "r²SCAN with spin–orbit coupling, in the projected form, by second variation, summed by tetrahedra", "program": "dft", "known_error": "On 20 ferromagnetic metals in our tests, given their measured structures and orders, it had the measured easy direction for 16 and the anisotropy constant within a factor of two for 10, but another order can reverse its sign. r²SCAN has no unique form for spins that can tilt. On 60 random magnets with small cells, in the DFT code but with smearing, older PAW data and coarser k-meshes, the spin–orbit part in its multicollinear form, which we trust less, differed from the projected form's by a median of 21%, and had the other sign for 6. In the projected form, second variation came within 10% of self-consistent runs for 56 of the 58 of those that had both."}, "notes": ["The anisotropy field is 2K/M, the magnetic hardness is √(K/μ₀M²), and the bound on the energy product is for a coercivity as large as that field.", "With so heavy an element, second variation can be a third off a self-consistent result.", "The anisotropy is for 0 K, and includes the dipolar energy. We haven't tested the orbital moments against measurements.", "The remaining notes are on the crystal's structure and ground state.", "r²SCAN puts the magnetic metals Cr, Fe and Co too low in energy beside many of their compounds, so one that has been made can seem unstable, most of all where that element is among its competing phases.", "r²SCAN can give a metal moments that are too large, or that the real one lacks, and can choose the wrong order."], "caution": "The crystal's structure or ground state is in some doubt; see the notes after the results.", "structure": {"cell": {"a": 2.682, "b": 9.805, "c": 4.053}, "sites": [["Co", "4c", 0, 0.0648, 0.25], ["Pt", "4c", 0, 0.3307, 0.25]], "relaxed_in": "r²SCAN", "starting_structure": "a calculated one from the Alexandria database"}, "values": {"anisotropy_constant_MJ_per_m3": 2.57, "anisotropy_energy_meV_per_magnetic_atom": 0.43, "easy_axis": "c", "hard_axis": "a", "direction_is_clear_of_the_k_point_error": true, "anisotropy_field_T": 5.9, "magnetic_hardness_parameter": 1.65, "bound_on_the_energy_product_kJ_per_m3": 235, "spin_magnetisation_T": 1.09, "orbital_moments_μB": {"spins along c": {"Co": 0.067, "Pt": 0.096}, "spins along b": {"Co": 0.06, "Pt": 0.081}}}, "measured": ["Measured on CoPt (L1_0, P4/mmm): magnetic anisotropy constant 4.9 MJ/m³ (300 K, uniaxial Ku).", "Measured on CoPt (phase not stated): magnetic anisotropy constant 4.9 MJ/m³ (K1).", "Measured on CoPt (L1_0, P4/mmm): saturation magnetisation 1.01 T.", "Measured on CoPt (L1_0, P4/mmm): saturation magnetisation 0.99 T (298 K).", "Measured on CoPt (L1_0, P4/mmm): saturation magnetisation 1.01 T (298 K)."], "ground_state": {"method": "r²SCAN", "program": "dft", "energy_above_hull_meV_per_atom": 24, "magnetic_order": "ferromagnetic"}, "notes_on_the_results": {"notes": ["Spin–orbit coupling is added to the collinear state by second variation. In r²SCAN the spin moments within atomic spheres are Co 2.20, Pt 0.41 μB. The magnetic atoms are taken to be those of Co.", "The easiest direction is c. Spins along b cost 0.43 meV per magnetic atom more, and along a, the hardest, 2.05. The barrier between the first two is K = 2.57 MJ/m³, to within about 0.26 from the k-points and how they are summed.", "In meV per magnetic atom, the energy along b less that along c is made of +0.367 from spin–orbit coupling in second variation with smearing, +0.039 from removing the smearing and +0.022 from the dipolar fields between the atoms (without a sample's shape). Half the change in each element's spin–orbit energy is Co +0.170, Pt +0.231. That splits what two elements cause together equally between them, and would add up to the first part if second order were exact.", "Orbital moments are means over a site's atoms, projected on orthogonalised (Löwdin) atomic orbitals, in second variation, and positive where parallel to the atom's spin.", "The dipolar part is summed over the spin density of the run without spin–orbit coupling. It leaves out each atom's field on itself, taking an atom to be all the points that lie nearest to it.", "In its projected form, r²SCAN sees the spin density only along the direction that is being tested, so a tilt of the spins away from that direction has no exchange field.", "The finest k-mesh has 20,250 points. The directions' energies are summed on it by tetrahedra, which have no smearing but converge more slowly with the k-mesh. The density, the spin and orbital moments and the elements' shares have a Gaussian smearing of 0.1 eV. The PAW data and the cutoff, of 627 eV, are the defaults of the DFT code.", "The remaining notes are on the crystal's structure and ground state.", "Another structure of this formula, a measured one (COD 1525472) in space group P4/mmm, lies 22 meV per atom below the crystal."]}, "run_times": {"this_property": ["r²SCAN single point (4 atoms, 750 k-points, spin-polarised): 46 s on 4 vCPUs (Intel Xeon).", "NumPy and SciPy, dipolar sum over the spin density: 4 s on 4 vCPUs (Intel Xeon).", "r²SCAN single point with force-theorem magnetic anisotropy, continued from the converged state, 2 runs (4 atoms, 750 k-points, spin-polarised): 5.3 min (6,000-point k-mesh for the non-self-consistent bands) and 13 min (20,250-point k-mesh for the non-self-consistent bands) on 4 vCPUs (Intel Xeon).", "Together these used 75 vCPU-minutes."]}}